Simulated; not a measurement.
{"step": "Al(CH3CH(CH2)CH3)2* + ZrF4* → Al(CH3CH(CH2)CH3)2F* + ZrF3*", "abbreviations": {"CH3CH(CH2)CH3": "isobutyl, C4H9"}, "face": "D0₂₃-ZrAl₃(110)", "about": "Part of a network of reactions for the thermal atomic layer deposition of ZrAl3 on itself. The slab was cut from the crystal at rev-vdW-DF2's lattice (a = 4.007, c = 17.296 Å), and is 8.6 Å thick, with its lowest 57% of atoms held and Al outermost. In rev-vdW-DF2 it had the lowest surface energy of 26 endings of 5 low-index faces that aren't polar, each in its smallest cell, at chemical potentials midway between those of the film's equilibria with its two neighbouring solids. In rev-vdW-DF2's tests of this slab with Cl, CO and an adatom, a finer k-mesh than the energies' moved an energy of adsorption by up to 0.03 eV (1.9%), a wider cell (where the site was the same) by 0.01 eV (0.7%), and more held layers by 0.05 eV (3.6%), where the percentages are of those energies' mean size. The film is taken to be this form of the crystal, though it may grow in another, or be amorphous.", "method": "Plane-wave PAW DFT in our DFT code. rev-vdW-DF2 made the structures and vibrations, from starts that learned potentials proposed, and r²SCAN+rVV10, optB88-vdW and RPBE are single points on those structures. optB88-vdW is close kin to rev-vdW-DF2, so their agreement shows little, and RPBE has no dispersion, so it binds large fragments too weakly. A star marks what is adsorbed. Each fragment is alone in its cell on a clean face, where a film that grows is crowded and rough. Energies are electronic, with no zero-point energy unless they say so. The slab is Al110Zr30, with its lowest 80 atoms held, in a cell of 2.45 nm² by 27.5 Å, with a dipole correction. Its k-mesh is 2×2 shifted for structures and 2×2 shifted for energies, which are extrapolated from a Gaussian smearing of 0.2 eV. Each energy had a search for lower electronic states. rev-vdW-DF2's also tested for a magnet, and the other methods have spin only where it found one. Wavenumbers are with the slab held still, so by the reduced mass the stretch of a bond to one of its atoms is too low, by up to about half where that atom is much the lighter. Reactants and products are each at their lowest found, and apart, from runs that aren't among those timed here. For a metal complex that any cycle doses, a whole silane, H2, O2, O3 and N2O, that is only among the forms in which it lands from the gas. Atoms count as bonded within 1.22 times the sum of their covalent radii plus 0.1 Å, and hollows of different stacking aren't told apart.", "search": "The learned potential PET-MAD began 18 scans and 40 guesses with the bonds half made, and refined the lowest, which it also tried at 24 other places. Another learned potential climbed from 32 copies of the lowest tops. DFT tried 3 of the lowest paths, and a lower one may exist. Moves between sites and conformers are taken to be faster than the step. One calculator jumped between all these structures, which is the likely cause of any warning on its trajectory's energy.", "known_errors": ["Against 15 barriers of small molecules on Ru, Rh, Ir and NiAl, derived from measurements (three are those of functionals that match molecular beams, one of them RPBE), the mean absolute error was 0.41 eV (46% of the mean size) in rev-vdW-DF2, 0.50 (55%) in r²SCAN+rVV10, 0.35 (39%) in optB88-vdW and 0.16 (18%) in RPBE. On average rev-vdW-DF2 put the 7 from the gas 0.56 eV (77%) too low, the 5 splittings on the surface 0.29 eV (31%) too low and the 3 recombinations 0.28 eV (22%) too high. In rev-vdW-DF2, 29 differences between them of over 0.2 eV (0.87 on average) were 58% off, and 86% had the right sign. So rev-vdW-DF2 missed our pass mark (0.2 eV and 25%, with differences under 50% off and 85% right in sign). RPBE met it. Trends between faces are barely tested. No measured case had a halogen, a precursor or a large ligand, or was on Mo or a silicide.", "In all 26 whole reactions that were checked against tabulated enthalpies (of metal halides, carbonyls and RuO₄), all four methods put the way from the gaseous precursor to the film too far uphill, by a mean 1.6 to 1.9 eV a molecule (47% to 57% of the mean size). Their spread doesn't show this error, and how it's shared among the steps is unknown.", "A random 162 steps were searched again on PET-MAD alone, about three times as hard and from another seed. In rev-vdW-DF2 its top was over 0.1 eV lower (about 14% of a typical barrier) in 24, and that much higher in 11. Only 10 of the lower ones were converged saddles that lead to the products, and those were at most 0.5 eV lower.", "As a test of the program alone, VASP made r²SCAN+rVV10 single points on the same structures for 1099 steps of smaller fragments without spin. Its barriers differed from our DFT code's by a mean 0.004 eV (0.6% of their mean size), and by at most 0.03."], "outcome": "The top is a saddle that was converged on DFT's forces, with a negative curvature along its mode. DFT relaxations from its two sides gave the structures before and after it. Those could stop at 0.05 eV/Å, so either may be a shelf and no true minimum.", "top_above_the_reactants_eV": {"r²SCAN+rVV10": 1.0, "optB88-vdW": 0.89, "RPBE": 0.84}, "reaction_energy_eV": {"rev-vdW-DF2": 0.58, "r²SCAN+rVV10": 0.54, "optB88-vdW": 0.55, "RPBE": 0.38, "range": "0.20 eV, 39% of their mean size (0.04 eV without RPBE)", "signs": "agree"}, "rates": {"about": "By transition-state theory, at kT/h over the highest in free energy of the top and the two sides, with no tunnelling, diffusion or count of equivalent paths. Where two fragments meet, a constant is per site, and is to be multiplied by both coverages. The adsorbate's atoms vibrate harmonically on a rigid slab, with imaginary modes and those under 50 cm⁻¹ raised to that, which understates the entropy of what is loosely bound.", "°C": [200, 300, 400], "forward": {"rev-vdW-DF2_zero_point_change_to_the_top_eV": -0.03, "rev-vdW-DF2_prefactor_over_the_top_at_300_°C_per_s": "3.0e+13", "log10_rate_constant_per_s": {"rev-vdW-DF2": [3.5, 5.3, 6.6], "r²SCAN+rVV10": [3.1, 5.0, 6.3], "optB88-vdW": [4.3, 5.9, 7.1], "RPBE": [4.8, 6.3, 7.4], "range": [1.7, 1.3, 1.1], "range_without_RPBE": [1.2, 0.9, 0.8]}}, "backward": {"rev-vdW-DF2_zero_point_change_to_the_top_eV": -0.04, "rev-vdW-DF2_prefactor_over_the_top_at_300_°C_per_s": "8.1e+12", "log10_rate_constant_per_s": {"rev-vdW-DF2": [9.3, 10.0, 10.4], "r²SCAN+rVV10": [8.5, 9.3, 9.9], "optB88-vdW": [9.8, 10.3, 10.8], "RPBE": [8.4, 9.2, 9.8], "range": [1.4, 1.1, 1.0], "range_without_RPBE": [1.3, 1.0, 0.9]}}}, "in_rev-vdW-DF2": {"apart": {"Al(CH3CH(CH2)CH3)2*": "Al to 3 Al and 1 Zr; C to 1 Al", "ZrF4*": "Zr to 4 Al and 1 Zr; F to 1 Al (×4)", "Al(CH3CH(CH2)CH3)2F*": "Al to 3 Al and 1 Zr; C to 1 Al; F to 1 Al", "ZrF3*": "Zr to 5 Al; F to 1 Al (×2)"}, "along_the_path": {"before": {"eV_against_the_top_on_the_structures_mesh": -0.27, "parting_Zr28–F29_Å": 2.17, "forming_Al1–F29_Å": 3.31, "bonded": "Al to 3 Al and 1 Zr; Zr to 5 Al; F to 1 Al (×3)"}, "top": {"eV_against_the_top_on_the_structures_mesh": 0.0, "parting_Zr28–F29_Å": 2.78, "forming_Al1–F29_Å": 1.97, "bonded": "Al to 1 Al and 1 Zr; Zr to 5 Al; F to 1 Al (×3)"}, "after": {"eV_against_the_top_on_the_structures_mesh": -0.1, "parting_Zr28–F29_Å": 3.52, "forming_Al1–F29_Å": 1.84, "bonded": "Al to 3 Al and 1 Zr; C to 1 Al; Zr to 5 Al; F to 1 Al (×3)"}}, "at_the_top": {"bonds_to_the_slab_Å": {"Al1–Al(s)": [2.86], "Al1–Zr(s)": [3.22], "Zr28–Al(s)": [2.89, 2.9, 3.06, 3.09, 3.17], "F29–Al(s)": [1.91], "F31–Al(s)": [1.91], "F32–Al(s)": [1.91]}, "own_bonds_Å": {"Al1–C2": 2.02, "C2–C5": 1.54, "C5–C7": 1.53, "C5–C11": 1.53, "Al1–C15": 2.0, "C15–C18": 1.54, "C18–C20": 1.53, "C18–C24": 1.53, "Al1–F29": 1.97, "Zr28–F30": 1.92, "Zr28–F31": 2.11, "Zr28–F32": 2.11}, "bader_charge_e": -1.24, "bader_charges_e": {"Al1": 1.78, "C2": -0.66, "C5": 0.08, "C7": 0.03, "C11": 0.01, "C15": -0.67, "C18": 0.08, "C20": 0.03, "C24": 0.02, "Zr28": 1.9, "F29": -0.97, "F30": -0.68, "F31": -0.86, "F32": -0.87}, "work_function_eV": {"clean": 4.21, "with_it": 4.23}, "d_band_centre_of_the_bonded_atoms_when_clean_eV": 1.24, "largest_move_of_a_slab_atom_Å": 0.27, "wavenumbers_cm-1": "8 32 38 46 53 64 71 77 80 86 92 100 119 119 133 141 159 162 186 204 209 225 229 233 260 266 272 285 318 342 349 369 382 390 397 416 424 582 594 611 614 659 806 808 887 894 928 934 935 936 978 994 1039 1048 1134 1141 1154 1160 1167 1181 1260 1289 1295 1303 1340 1343 1362 1364 1378 1388 1421 1425 1430 1433 1443 1445 1446 1453 2644 2780 2848 2873 2878 2897 2899 2912 2931 2933 2959 2961 2986 2990 2993 2998 3019 3028", "structure_Å": "Al1 0.00 0.00 1.73; C2 -1.76 -0.48 2.59; H3 -1.47 -0.99 3.53; H4 -2.31 -1.28 2.04; C5 -2.76 0.64 2.92; H6 -2.88 1.30 2.03; C7 -2.26 1.51 4.08; H8 -1.27 1.94 3.87; H9 -2.96 2.34 4.28; H10 -2.18 0.91 5.00; C11 -4.15 0.08 3.26; H12 -4.88 0.88 3.46; H13 -4.09 -0.57 4.15; H14 -4.55 -0.54 2.44; C15 1.59 -0.63 2.78; H16 1.20 -1.08 3.71; H17 2.04 -1.46 2.21; C18 2.68 0.39 3.14; H19 2.90 1.04 2.25; C20 2.22 1.34 4.25; H21 1.30 1.87 3.98; H22 2.99 2.10 4.47; H23 2.03 0.77 5.17; C24 4.00 -0.28 3.52; H25 4.79 0.45 3.74; H26 3.86 -0.92 4.41; H27 4.36 -0.94 2.71; Zr28 0.25 4.71 1.47; F29 0.03 1.96 1.83; F30 1.56 4.37 2.83; F31 -1.77 4.22 1.84; F32 -0.16 6.77 1.64; Zr(s) 0.29 -0.22 -1.47; Al(s) 0.20 2.23 -0.05; Al(s) 0.02 4.83 -1.41; Al(s) -2.31 3.80 0.06; Al(s) 2.44 5.96 -0.32; Al(s) -0.03 7.42 -0.15"}}, "notes": ["Whatever has over nine atoms other than H is in a wider cell than the rest. Each energy is taken against its own cell's clean slab."], "doubts": ["Some of these results are doubtful; see the notes after them."], "notes_on_the_results": {"doubts": ["On a rigid slab the saddle has no imaginary mode, so its lowest one is left out of the rates."]}, "run_times": ["a search for a fragment's poses with the learned potential PET-MAD (167 atoms): 1,489 s on 16 vCPUs (AMD EPYC).", "a search for a step's saddles with the learned potential PET-MAD (172 atoms): 2,561 s on 16 vCPUs (AMD EPYC).", "rev-vdW-DF2 search for a saddle and its ends in our DFT code, with the learned potential PET-MAD choosing the steps, 2 runs (172 atoms): 1,326 to 1,334 s each on 16 vCPUs (AMD EPYC, Intel Xeon).", "rev-vdW-DF2 relaxation of a slab in our DFT code (140 atoms): 65 s on 16 vCPUs (AMD EPYC).", "rev-vdW-DF2 single point on a slab in our DFT code, with a search for lower electronic states, 3 runs (140 to 172 atoms): 54 to 1,119 s each on 16 vCPUs (AMD EPYC, Intel Xeon).", "r²SCAN+rVV10 single point on a slab in our DFT code, with a search for lower electronic states, 2 runs (140 to 172 atoms): 237 to 318 s each on 16 vCPUs (AMD EPYC, Intel Xeon).", "optB88-vdW single point on a slab in our DFT code, with a search for lower electronic states, 2 runs (140 to 172 atoms): 87 to 103 s each on 16 vCPUs (Intel Xeon).", "RPBE single point on a slab in our DFT code, with a search for lower electronic states, 2 runs (140 to 172 atoms): 33 to 54 s each on 16 vCPUs (AMD EPYC).", "searches for saddles and their ends with a learned potential, and not DFT (172 atoms): 44 s on one shared H100.", "rev-vdW-DF2 force constants of an adsorbate by finite differences in our DFT code, 6 runs (172 atoms): 1,160 to 3,905 s each on 16 vCPUs (AMD EPYC, Intel Xeon)."]}